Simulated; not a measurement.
{"series": "Single impacts of Ar at 50 eV on bare Si₀.₅Ge₀.₅(100), with buckled dimers (p(2×2)), along the normal", "what_changes": "the aim", "about": "These values are gathered from the members' own records, and the series may have further members that aren't given here. A pair of members is compared in the methods that have both. The methods disagree on it if two put it in opposite orders, each by more than any stated margin, and it's otherwise too close to tell if one is within that margin. Signs are counted likewise. A percentage is null where the mean size is within the margin. Agreement between methods doesn't show that they're right.", "quantities": [{"quantity": "the share of its energy that the projectile takes away, in %", "methods_and_checks": ["Each value is from one trajectory of a neutral atom into a slab at rest, by Born–Oppenheimer dynamics in VASP in the functional that is named. It hasn't been checked against measurements. The periodic cells are small, which can change what leaves and the damage. Such cells were tested against much larger ones with Ar, on a learned potential. Where either cell lost an atom off its top, both lost as many in about 70%. The counts of broken bonds differed by 28% of their mean. Bonds are judged by distance."], "members": [{"member": "a point 0.1 Å from the highest Si atom", "note": "In r²SCAN: The Ar is reflected, and keeps 0.98 eV (2.0% of its energy). Knocked out through the back: Si. The impact reaches the slab's back, so the slab wasn't relaxed. Its own record lists a doubt.", "r²SCAN": 2.0}, {"member": "a point 0.1 Å from the highest atom, which is Ge", "note": "In r²SCAN: The Ar is reflected, and keeps 4.25 eV (8.5% of its energy). Knocked out through the back: Ge and Ge. The impact reaches the slab's back, so the slab wasn't relaxed. Its own record lists a doubt.", "r²SCAN": 8.5}, {"member": "a point 0.1 Å from the middle of the widest gap between the top atoms", "note": "In r²SCAN: The Ar is reflected, and keeps 9.37 eV (18.7% of its energy). Nothing else leaves within 416 fs. Once relaxed, atoms of the slab that have moved by over 1 Å: 1 Si (it began 4.4 Å beneath the host's top). The furthest move is 4.53 Å. Bonds between its remaining atoms that are broken: 3 Si–Si and 1 Ge–Si. New ones: 6 Ge–Si and 3 Si–Si (2.42 to 2.85 Å). Its own record lists a doubt.", "r²SCAN": 18.7}, {"member": "point 1 of an evenly scattered sequence", "note": "It's left out, since recoils collided across the periodic cell's side. Its own record lists a doubt."}, {"member": "point 2 of an evenly scattered sequence", "note": "In r²SCAN: The Ar hasn't left by the end, when it's 4.0 Å beneath the host's top, with 0.3 eV of kinetic energy. Knocked out through the back: Ge. The impact reaches the slab's back, so the slab wasn't relaxed. Its own record lists a doubt.", "r²SCAN": 0.0}]}, {"quantity": "the projectile's greatest depth beneath the host's highest atom, in Å", "methods_and_checks": ["Each value is from one trajectory of a neutral atom into a slab at rest, by Born–Oppenheimer dynamics in VASP in the functional that is named. It hasn't been checked against measurements."], "members": [{"member": "a point 0.1 Å from the highest Si atom", "note": "Its own record lists a doubt.", "r²SCAN": 0.35}, {"member": "a point 0.1 Å from the highest atom, which is Ge", "note": "Its own record lists a doubt.", "r²SCAN": -1.11}, {"member": "a point 0.1 Å from the middle of the widest gap between the top atoms", "note": "Its own record lists a doubt.", "r²SCAN": 2.03}, {"member": "point 1 of an evenly scattered sequence", "note": "Its own record lists a doubt.", "r²SCAN": 0.72}, {"member": "point 2 of an evenly scattered sequence", "note": "Its own record lists a doubt.", "r²SCAN": 5.26}]}, {"quantity": "the greatest kinetic energy of any of the slab's atoms, in eV", "methods_and_checks": ["Each value is from one trajectory of a neutral atom into a slab at rest, by Born–Oppenheimer dynamics in VASP in the functional that is named. It hasn't been checked against measurements."], "members": [{"member": "a point 0.1 Å from the highest Si atom", "note": "Its own record lists a doubt.", "r²SCAN": 40.64}, {"member": "a point 0.1 Å from the highest atom, which is Ge", "note": "Its own record lists a doubt.", "r²SCAN": 43.13}, {"member": "a point 0.1 Å from the middle of the widest gap between the top atoms", "note": "Its own record lists a doubt.", "r²SCAN": 23.66}, {"member": "point 1 of an evenly scattered sequence", "note": "Its own record lists a doubt.", "r²SCAN": 22.53}, {"member": "point 2 of an evenly scattered sequence", "note": "Its own record lists a doubt.", "r²SCAN": 30.04}]}, {"quantity": "the potential energy at the step with the greatest force on the projectile, in eV", "methods_and_checks": ["Single points in VASP on structures from one r²SCAN trajectory for each member, counted from the slab at rest and the projectile far away. All the methods share those structures, and what an impact leaves is partly chance, so their agreement doesn't make a jump between members a trend. No such energy has been checked against a measurement."], "members": [{"member": "a point 0.1 Å from the highest Si atom", "note": "Its own record lists a doubt.", "r²SCAN": 23.42, "r²SCAN+rVV10": 23.28, "PBEsol": 22.77, "RPBE": 24.05}, {"member": "a point 0.1 Å from the highest atom, which is Ge", "note": "Its own record lists a doubt.", "r²SCAN": 31.35, "r²SCAN+rVV10": 31.2, "PBEsol": 30.41, "RPBE": 31.76}, {"member": "a point 0.1 Å from the middle of the widest gap between the top atoms", "note": "Its own record lists a doubt.", "r²SCAN": 28.94, "r²SCAN+rVV10": 28.72, "PBEsol": 27.5, "RPBE": 29.38}, {"member": "point 1 of an evenly scattered sequence", "note": "Its own record lists a doubt.", "r²SCAN": 21.71, "r²SCAN+rVV10": 21.55, "PBEsol": 20.9, "RPBE": 22.14}, {"member": "point 2 of an evenly scattered sequence", "note": "Its own record lists a doubt.", "r²SCAN": 32.65, "r²SCAN+rVV10": 32.42, "PBEsol": 31.08, "RPBE": 33.09}], "agreement": {"margin": 0.2, "all methods": {"on_each_member's_sign": {"agree": 5, "disagree": 0}, "on_each_pair's_order": {"agree": 10, "disagree": 0}}, "r²SCAN+rVV10 against r²SCAN": {"on_each_member's_sign": {"agree": 5, "disagree": 0}, "on_each_pair's_order": {"agree": 10, "disagree": 0}, "mean_difference": -0.18, "mean_absolute_difference_as_percent_of_the_mean_size": 0.7, "mean_absolute_difference_in_changes_between_members_as_percent_of_their_mean_size": 0.8}, "PBEsol against r²SCAN": {"on_each_member's_sign": {"agree": 5, "disagree": 0}, "on_each_pair's_order": {"agree": 10, "disagree": 0}, "mean_difference": -1.08, "mean_absolute_difference_as_percent_of_the_mean_size": 3.9, "mean_absolute_difference_in_changes_between_members_as_percent_of_their_mean_size": 8.3}, "RPBE against r²SCAN": {"on_each_member's_sign": {"agree": 5, "disagree": 0}, "on_each_pair's_order": {"agree": 10, "disagree": 0}, "mean_difference": 0.47, "mean_absolute_difference_as_percent_of_the_mean_size": 1.7, "mean_absolute_difference_in_changes_between_members_as_percent_of_their_mean_size": 1.5}}}]}